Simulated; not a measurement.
{"formula": "Tl4CdI6", "space_group": "P4/mnc", "property": "relaxed structure and ground state", "method": {"name": "AM05", "program": "VASP 6.6.1", "in_general": "The crystal is relaxed with density functional theory in VASP, a plane-wave PAW code, using AM05, a GGA functional, with spin. DFT starts from a learned potential's guess (PET-MAD or PET-OMat) where that lies near the starting structure, and from the starting structure too where the guess goes far. A few collinear magnetic orders are tried wherever a moment survives, and the relaxation keeps the starting symmetry unless such an order lowers it. All this is at 0 K, for perfectly ordered crystals, without zero-point energy, spin–orbit coupling, a Hubbard U or long-range dispersion forces. VASP gives the energies, forces and stresses, and our own optimiser moves the atoms and the cell, with the stress corrected for the finite cutoff.", "caveats": ["Spin–orbit coupling, which is left out, may narrow this gap. In our tests on 202 insulators with thallium, pooled over methods from PBE and r²SCAN to hybrids and G₀W₀, it took 0.15 eV off the gap in the median, and up to 1.0."]}, "structure": {"cell": {"a": 9.244, "c": 9.767}, "sites": [["Tl", "8g", 0.1567, 0.6567, 0.25], ["Cd", "2a", 0, 0, 0], ["I", "4e", 0, 0, 0.2921], ["I", "8h", 0.1316, 0.3074, 0]], "relaxed_in": "AM05", "starting_structure": "a measured one from the Crystallography Open Database", "before_relaxation": {"space_group": "P4/mnc", "cell": {"a": 9.229, "c": 9.605}, "sites": [["Tl", "8g", 0.1466, 0.6466, 0.25], ["Cd", "2a", 0, 0, 0], ["I", "4e", 0, 0, 0.289], ["I", "8h", 0.1411, 0.3157, 0]]}}, "values": {"volume_Å3_per_atom": 37.94, "density_g_per_cm3": 6.73, "formation_energy_eV_per_atom": -0.582, "band_gap_eV": 2.08, "least_direct_gap_eV": 2.08, "magnetic_order": "none"}, "measured": ["Measured at an unlisted temperature: a = 9.229 Å and c = 9.605 Å (Wang et al., Crystal Growth & Design, 2014; COD 4510234). The relaxed volume is 2.0% larger. In the measured cell, the relaxed fractional coordinates put every atom within 0.14 Å of its measured place."], "notes_on_the_results": {"notes": ["Relaxed Tl₄CdI₆: space group P4/mnc, 22 atoms in the primitive cell, 37.94 Å³ per atom, 6.73 g/cm³", "Neighbours: Tl has 8 I at 3.43 to 4.05 Å. Cd has 6 I (2 at 2.85 and 4 at 3.09 Å) [CdI₆ octahedron]. I1 has 1 Cd at 2.85 Å and 4 Tl at 3.51 Å. I2 has 1 Cd at 3.09 Å and 6 Tl (2 at 3.43, 2 at 3.63 and 2 at 4.05 Å).", "Formation energy: −0.582 eV per atom, from hcp Tl (space group P6_3/mmc), hcp Cd (space group P6_3/mmc) and solid I₂ (space group Cmce).", "Magnetism: no moments survive from a start with parallel spins.", "Band gap (AM05): 2.08 eV, direct, at Γ. Spin–orbit coupling, which is left out, may narrow this gap. In our tests on 202 insulators with thallium, pooled over methods from PBE and r²SCAN to hybrids and G₀W₀, it took 0.15 eV off the gap in the median, and up to 1.0."]}, "run_times": {"this_calculation": ["VASP, AM05 single point (22 atoms, 8 k-points, spin-polarised, light settings): 1.9 min on 32 vCPUs (AMD EPYC).", "The learned potential PET-OMat, finite-difference Hessian to precondition DFT's relaxation, 2 runs (22 atoms): 10 s each on 4 vCPUs (Intel Xeon).", "VASP, AM05 relaxation, 2 runs (22 atoms): 3.5 min (8 k-points, 4 steps) and 6.4 min (36 k-points, 3 steps) on 32 vCPUs (AMD EPYC).", "VASP, AM05 single point with band energies (22 atoms, 3×3×3 k-mesh, bands at 57 k-points): 7.7 min on 32 vCPUs (AMD EPYC).", "Together these used 10 vCPU-hours."]}}